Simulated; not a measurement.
{"formula": "Y3TaO7", "space_group": "P1", "property": "spin–orbit splittings at the band edges", "method": {"name": "r²SCAN with spin–orbit coupling", "program": "dft", "known_error": "In our tests on 11 semiconductors with no atom heavier than tellurium, r²SCAN's split-off energies were typically 5% under the measured ones (in Carrier and Wei, arXiv:cond-mat/0403409), while its gaps are usually too narrow, and its spin splittings have had only one test against measurement (Sakano et al., arXiv:1205.3005)."}, "notes": ["The bands, and so the gap, were made self-consistent with spin–orbit coupling, with no atom moved.", "Coordinates of k are in the reciprocal axes of the conventional cell.", "The remaining notes are on the crystal's structure and ground state.", "In a wide-gap oxide of Ti, V, Nb, Ta, Mo or W, the gap in r²SCAN is typically 0 to 15% below the measured edge of absorption, by our tests."], "caution": "The crystal's structure or ground state is in some doubt; see the notes after the results.", "structure": {"cell": {"a": 5.601, "b": 7.506, "c": 8.004, "alpha": 62.66, "beta": 89.79, "gamma": 89.76}, "sites": [["Y", "1a", 0, 0, 0], ["Y", "1a", 0.0055, 0.5077, 0.9671], ["Y", "1a", 0.049, 0.6314, 0.434], ["Y", "1a", 0.4901, 0.0778, 0.1946], ["Y", "1a", 0.544, 0.5778, 0.2011], ["Y", "1a", 0.9754, 0.1373, 0.4268], ["Ta", "1a", 0.481, 0.2388, 0.6525], ["Ta", "1a", 0.5097, 0.7384, 0.6685], ["O", "1a", 0.1454, 0.2127, 0.0988], ["O", "1a", 0.1799, 0.102, 0.7272], ["O", "1a", 0.2708, 0.3647, 0.3905], ["O", "1a", 0.2716, 0.8936, 0.4853], ["O", "1a", 0.3013, 0.8144, 0.1895], ["O", "1a", 0.3671, 0.5034, 0.6472], ["O", "1a", 0.3845, 0.6544, 0.9059], ["O", "1a", 0.6253, 0.1495, 0.8928], ["O", "1a", 0.6371, 0.0105, 0.6185], ["O", "1a", 0.7238, 0.3224, 0.1764], ["O", "1a", 0.7478, 0.3969, 0.4841], ["O", "1a", 0.8082, 0.8949, 0.3174], ["O", "1a", 0.8257, 0.6308, 0.6962], ["O", "1a", 0.8944, 0.6956, 0.0894]], "relaxed_in": "r²SCAN", "starting_structure": "a calculated one from the Alexandria database"}, "values": {"r²SCAN_gap_without_the_coupling_eV": 4.0, "r²SCAN_gap_with_the_coupling_eV": 3.9, "valence_top_at": "near k = (0, 0.04, −0.38)", "conduction_bottom_at": "near k = (0.46, −0.17, 0.25)", "valence_spin_splitting_meV": 8, "valence_spin_splitting_coefficient_α_eV_Å": 0.09, "conduction_spin_splitting_meV": 120}, "ground_state": {"method": "r²SCAN", "program": "dft", "energy_above_hull_meV_per_atom": 112, "magnetic_order": "none"}, "notes_on_the_results": {"notes": ["Without the coupling, neither edge is a threefold level that lies clear of the other bands, so no split-off energy is given.", "Spins at the valence edge: the band's two branches lie 8.3 meV apart. The edge lies 0.099 Å⁻¹ from the zone-boundary point k = (0, 0, 0.5), where time reversal makes them meet, and 1.9 meV higher than the band there. Near that point they part by 2αk, with a linear coefficient α of 0.09 eV Å roughly along [2 3 1] and next to nothing across it. The spins keep mostly to one axis, roughly along [0 1 −3]. Their component along it makes up 99% of their squared length, with each direction of k weighted by its splitting squared. Rashba's pattern makes up 38% of the spins' squared length, with the same weights.", "Spins at the conduction edge: the band's two branches lie 116 meV apart, with their spins roughly along [3 1 2]. The edge is a valley away from the k-points at which time reversal makes them meet, so it has no linear coefficient. Of such points the band comes nearest to the edge at the zone-boundary point k = (0.5, 0, 0.5), 66 meV higher, near which its branches part by 2αk, with α of 0.52 eV Å roughly along [1 3 0], 0.22 roughly along [3 −1 1], and next to nothing at right angles to both.", "The remaining notes are on the crystal's structure and ground state.", "The crystal lies 112 meV per atom above another structure of this formula, a measured one (COD 1525169) in space group C222_1."]}, "run_times": {"this_property": ["r²SCAN+SOC single point with band energies (22 atoms, 36 k-points, with a search for the band edges over many further k-points): 80 s on 16 vCPUs (AMD EPYC)."]}}